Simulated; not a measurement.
{"property": "core-level binding energies and their shifts (XPS)", "surface": "bare Rh(111)", "species": "NO (nitric oxide), adsorbed whole. Its N is bonded to 3 Rh of the surface, in a hollow with an atom of the next layer beneath it.", "structure_from": "r²SCAN+rVV10 in our DFT code relaxed it, after a search with a learned potential. It's the lowest structure found in which the adsorbate stays whole, and its reactions, which may lead lower, weren't searched for. In that functional it lies at -2.69 eV from the clean slab and the free adsorbate.", "series": ["Core levels after adsorption of light diatomic gases on bare Rh(111), changing the molecule", "Core levels after adsorption of NO on the close-packed faces of bare metals, changing the metal"], "slab": "The slab was cut from the bulk crystal, with 4 atomic layers. The lowest 2 are held at the bulk's places. Here its cell has 64 Rh, N and O in all, on 0.99 nm², which makes 1.01 of the added species per nm².", "definition": "A binding energy is the energy that takes one electron out of that atom's core shell, with the other electrons relaxed and the nuclei held, as in the main line of an X-ray photoelectron spectrum (XPS). It counts from the Fermi level. For a shift from a gas, the clean face's work function is added. A shift is this line less the other, so that a positive one is a higher binding energy. Its initial-state part is the change in the depth of the shell's Kohn–Sham level without a hole, and its final-state part is the rest, which is negative where the hole is better screened. Satellites, multiplets and vibrations are left out.", "method": "Plane-wave PAW DFT in VASP 6.6.1, in r²SCAN, RPBE and PBEsol, all on that one structure, with a cutoff of 450 eV, real-space projectors, Gaussian smearing of 0.15 eV, a Γ-centred 3×3 mesh, and the Coulomb kernel cut off across the vacuum. The PAW files are Rh, N_GW and O. Each energy is the difference of two self-consistent total energies, with and without the hole (ΔSCF). The hole is spherical and has no spin, and the rest of the core is frozen. The runs have no spin. The electron goes to the Fermi level. Our own classical correction, for a charge and its mirror image with the calculated dipole, takes out the repulsion of the hole's periodic images. Charges are Bader's, from critic2, and count the hole's own. They're only a rough guide to a shift, since a hole makes its atom's basin swell, and the border between two atoms of one element moves easily. So a species' gain of Bader electrons overstates what the hole draws from the slab, most of all where its atom is bonded to the surface. A bond here is a distance within about 0.4 Å of the sum of two covalent radii.", "scale": "The calculation gives only differences, so each functional is made to match one measured line of each element, which no shift depends on: N 1s at 405.52 eV in NH3 gas (as given by Jana and Herbert, 2023); O 1s at 539.9 eV in H2O gas (as given by Ozaki et al., 2016); Rh 3d5/2 at 307.2 eV from the Fermi level in rhodium (as given by the X-Ray Data Booklet).", "known_errors": "Our lab check was on faces of metals, clean and with atoms or small molecules. r²SCAN missed 19 measured shifts of the substrate's own top atoms by 0.07 eV on average, or 20% of their mean size (RPBE by 0.06 eV and PBEsol by 0.06 eV), and by 0.1 at most, and had the right sign in 15 of the 15 of 0.2 eV or more. It missed 34 binding energies by 0.20 eV on average, or 0.05% (RPBE by 0.26 eV and PBEsol by 0.27 eV), and by 0.7 at most. In a change of those from one species or surface to another it missed by 0.29 eV, or 23% of the changes' mean size. That met our own marks. On the molecules by which we chose the PAW files, r²SCAN's shifts differed on average from those of all-electron PySCF, whose whole core relaxes, by 0.04 eV for N (1%; 8 molecules; 0.02 eV in the final-state part alone) and 0.03 eV for O (2%; 8 molecules; 0.05 eV in the final-state part alone). No all-electron calculation has tested the frozen core of Rh. In tests on Al, Cu or Ru, a line moved by 0.02 eV on average and 0.07 at most with the holes twice as far apart, at the same coverage (6 holes, in PBEsol); by 0.01 eV on average and 0.02 at most with a finer k-mesh (6 holes, in PBEsol); by 0.04 eV on average and 0.14 at most with a cutoff of 600 eV and exact projectors (6 holes, in r²SCAN). At the top of a tall species the holes' distance moved one by 0.11 eV. No thicker slab of a metal was tested. No shift of a surface species from a free molecule was checked against measurements, and such a one also has the error of the face's vacuum level. The lines are for this coverage, and include the field of the species in the other cells. In three PBEsol tests outside metals, a quarter of the coverage moved a line by 0.14 to 0.37 eV, or 14 to 27% of the species' change to the vacuum level. A line also depends on its structure: bonds 0.02 Å shorter moved one molecule's Hf 4f by 0.22 eV.", "substrate": {"about": "Its own lines are of a hole in a supercell of 64 atoms of the bulk crystal, at the slab's calculated lattice. The scales' crystals have lattices of their own, so even a pure metal's line can differ a little from the one that sets its scale.", "binding_energy_eV": {"Rh 3d5/2": {"r²SCAN": 307.22, "RPBE": 307.22, "PBEsol": 307.22}}, "clean_face's_work_function_eV": {"r²SCAN": 5.14, "RPBE": 4.97, "PBEsol": 5.29}, "work_function_with_the_species_in_r²SCAN_eV": 5.4}, "lines": [{"line": "N 1s", "atom": "N1", "which_is": "N in NO, bonded to O, and to 3 Rh of the surface", "atoms_like_it_with_itself": 1, "bond_lengths_ang": {"O": [1.2], "surface Rh": [2.0, 2.01, 2.01]}, "height_over_the_clean_face's_outermost_heavy_atom_ang": 1.3, "binding_energy_eV": {"r²SCAN": 400.3, "RPBE": 400.31, "PBEsol": 400.54}, "shifts": [{"from": "free NH3's N bonded to 3 H", "eV": {"r²SCAN": -0.08, "RPBE": -0.24, "PBEsol": 0.31}, "initial-state_part_in_r²SCAN_eV": 5.42, "final-state_part_in_r²SCAN_eV": -5.5}], "in_r²SCAN": {"bader_charge_without_and_with_the_hole_e": [-0.04, -0.41], "species'_gain_of_bader_electrons_with_the_hole": 1.09, "correction_for_the_hole's_images_already_included_eV": 0.0}}, {"line": "O 1s", "atom": "O2", "which_is": "O in NO, bonded to N", "atoms_like_it_with_itself": 1, "bond_lengths_ang": {"N": [1.2]}, "height_over_the_clean_face's_outermost_heavy_atom_ang": 2.5, "binding_energy_eV": {"r²SCAN": 530.67, "RPBE": 530.74, "PBEsol": 530.84}, "shifts": [{"from": "free H2O's O bonded to 2 H", "eV": {"r²SCAN": -4.09, "RPBE": -4.19, "PBEsol": -3.77}, "initial-state_part_in_r²SCAN_eV": 2.08, "final-state_part_in_r²SCAN_eV": -6.17}], "in_r²SCAN": {"bader_charge_without_and_with_the_hole_e": [-0.44, -0.44], "species'_gain_of_bader_electrons_with_the_hole": 0.95, "correction_for_the_hole's_images_already_included_eV": 0.0}}, {"line": "Rh 3d5/2", "atom": "Rh3", "which_is": "surface Rh bonded to 9 Rh, and to N of the species", "atoms_like_it_with_itself": 3, "bond_lengths_ang": {"Rh": "2.65 to 2.75", "species N": [2.01]}, "height_over_the_clean_face's_outermost_heavy_atom_ang": 0.1, "binding_energy_eV": {"r²SCAN": 307.0, "RPBE": 306.99, "PBEsol": 306.98}, "shifts": [{"from": "the substrate's own line", "eV": {"r²SCAN": -0.22, "RPBE": -0.23, "PBEsol": -0.23}, "initial-state_part_in_r²SCAN_eV": -0.36, "final-state_part_in_r²SCAN_eV": 0.14}], "in_r²SCAN": {"bader_charge_without_and_with_the_hole_e": [0.11, -0.01], "correction_for_the_hole's_images_already_included_eV": 0.0}}], "agreement_of_the_functionals": {"shifts_whose_sign_they_agree_on": 2, "shifts_whose_sign_they_disagree_on": 1, "their_mean_span": "0.33 eV, or 22% of the shifts' mean size"}, "clean_face's_top_atoms'_binding_energies_in_r²SCAN_eV": ["Rh bonded to 9 Rh, 0.0 Å deep: 306.79", "Rh bonded to 12 Rh, 2.2 Å deep: 307.41"], "structure": {"about": "In Å, with z along the outward normal. The atoms with lines are numbered, and the rest of the species and the slab's nearest atoms follow.", "cell_ang": [[10.714, 0.0, 0.0], [-5.357, 9.279, 0.0], [0.0, 0.0, 20.0]], "atoms": ["N1 0.00 0.00 0.00", "O2 0.00 0.00 1.20", "Rh3 -1.38 -0.78 -1.23", "Rh 1.37 -0.79 -1.23", "Rh -0.01 1.59 -1.23", "Rh -2.69 -3.09 -1.32", "Rh -4.02 -0.77 -1.32", "Rh -2.67 0.00 -3.48", "Rh -1.33 -2.31 -3.47", "Rh -2.73 1.58 -1.33", "Rh 0.00 -3.14 -1.33", "Rh 0.00 0.00 -3.48", "Rh 2.71 1.57 -1.33"]}, "run_times": ["the ground state of a slab in VASP, in PBEsol and then RPBE and then r²SCAN (66 atoms): 1,443 s on 16 vCPUs (Intel Xeon).", "a core hole of a slab in VASP, in PBEsol and then RPBE and then r²SCAN, 3 runs (66 atoms): 1,659 to 2,318 s each on 16 vCPUs (AMD EPYC)."]}